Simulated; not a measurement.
{"formula": "CaMoO3", "space_group": "P2_1/c", "property": "band gap and magnetic moments under pressure", "method": {"name": "r²SCAN+U (U = 2.7 eV on Mo), from cells of slightly less and more volume with the shape and atoms relaxed, at 0 K", "program": "dft", "known_error": "In our tests of r²SCAN on nine mostly stiff crystals without moments, the gap's dE/d ln V was on average 1.0 eV from the measured one and its dE/dP 7 meV per GPa, though a soft crystal's error per GPa can be many times that, and those tests say nothing of a magnet's slopes."}, "notes": ["The remaining notes are on the crystal's structure and ground state.", "The gap in r²SCAN+U may be too narrow, but a U on Mo or W can also open a gap in a crystal that is really a metal.", "r²SCAN+U can choose the wrong magnetic order, or give one to a crystal that really has none."], "caution": "Some of these results are doubtful; see the notes after them.", "values": {"gap_slope_with_pressure_meV_per_GPa": -1.4, "gap_slope_with_log_volume_eV": 0.25, "least_direct_gap_slope_with_log_volume_eV": 0.4, "log_moment_slope_with_log_volume": 0.36, "hydrostatic_bulk_modulus_GPa": 179}, "structure": {"cell": {"a": 7.711, "b": 5.466, "c": 5.692, "beta": 89.97}, "sites": [["Ca", "4e", 0.2502, 0.0164, 0.4458], ["Mo", "2a", 0, 0, 0], ["Mo", "2b", 0.5, 0, 0], ["O", "4e", 0.0486, 0.2037, 0.6957], ["O", "4e", 0.2503, 0.5951, 0.5308], ["O", "4e", 0.4482, 0.1933, 0.709]], "relaxed_in": "r²SCAN+U (U = 2.7 eV on Mo)", "starting_structure": "a calculated one from the Alexandria database"}, "ground_state": {"method": "r²SCAN+U", "program": "dft", "energy_above_hull_meV_per_atom": 0, "band_gap_eV": 1.18, "magnetic_order": "antiferromagnetic"}, "notes_on_the_results": {"notes": ["With 2% less and more volume (steps of 0.02 in ln V), and the shape and atoms relaxed, in the same magnetic order, the pressure changes by +3.72 and −3.43 GPa, which is a bulk modulus of 179 GPa. Each 1% of volume changes a by 0.33%, b by 0.41% and c by 0.27%, and the angles too.", "The r²SCAN+U gap changes by −5 meV when squeezed and by +5 meV when stretched, so dE/d ln V is 0.25 eV and dE/dP is −1.4 meV per GPa.", "The least direct gap changes by −8 meV when squeezed and by +8 meV when stretched, so its dE/d ln V is 0.40 eV and its dE/dP is −2.3 meV per GPa.", "The integral of the spin density's size, which is 0.38 μB per atom, changes by −0.73% when squeezed and by +0.73% when stretched, so d ln m/d ln V is 0.36.", "A slope of under 1 eV in the volume is within the method's error, so even its sign is unsure.", "The remaining notes are on the crystal's structure and ground state.", "The crystal's structure is within 0.1 Å of space group Pnma."]}, "run_times": {"this_property": ["r²SCAN+U relaxation in a fixed cell, 7 runs (20 atoms, 160 k-points, spin-polarised): from 45 s (2 steps) to 1.8 min (6 steps) on 16 vCPUs (AMD EPYC), summing to 9.5 min.", "r²SCAN+U single point with band energies, 3 runs (20 atoms, 160 k-points, spin-polarised): from 32 s (bands at 83 k-points) to 45 s (bands at 82 k-points) on 16 vCPUs (AMD EPYC), summing to 1.9 min.", "Together these used 3.0 vCPU-hours."]}}